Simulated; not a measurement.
{"formula": "Sr4P3", "space_group": "I-43d", "property": "relaxed structure and formation energy", "method": {"name": "r²SCAN+rVV10", "program": "dft"}, "notes": ["A learned potential took the relaxation's first steps, and DFT finished it. No distortion of lower symmetry was looked for, except any that an order of spins or orbitals brings, so the crystal may be unstable against one.", "The hull is built from a list of measured and predicted phases of these elements, in the same method. Most of those were relaxed by a learned potential and then loosely by DFT, which in a few left the potential's cell as it was.", "The states at the Fermi level are averaged over about 0.1 eV.", "The formation energy is relative to fcc Sr (ferromagnetic in r²SCAN+rVV10, unlike the real metal; the moments lower that metal by about 8 meV per Sr atom) and black P (measured enthalpies usually start from red P or else from white P, which lies higher).", "Our list of phases has no other structure of this formula, so none was compared."], "structure": {"cell": {"a": 9.216}, "sites": [["Sr", "16c", 0.0696, 0.0696, 0.0696], ["P", "12a", 0.375, 0, 0.25]], "relaxed_in": "r²SCAN+rVV10", "before_relaxation": {"source": "a calculated one from the Alexandria database", "space_group": "I-43d", "cell": {"a": 9.285}, "sites": [["Sr", "16c", 0.068, 0.068, 0.068], ["P", "12a", 0.375, 0, 0.25]]}}, "values": {"formation_energy_eV_per_atom": -1.236, "energy_above_hull_meV_per_atom": 55, "cohesive_energy_eV_per_atom": 3.87, "band_gap_eV": 0.0, "states_at_fermi_level_per_eV_per_atom": 0.93, "unenhanced_sommerfeld_coefficient_mJ_per_K2_per_mol_of_atoms": 2.19, "density_g_per_cm3": 3.76, "volume_Å3_per_atom": 27.96, "magnetic_order": "none", "dimensions_of_bonding": 3, "is_polar": false, "nearest_neighbours_Å": {"Sr–P": 3.06}, "neighbours": {"Sr": "6 P (3 at 3.06 and 3 at 3.33 Å) [SrP₆ octahedron, angles 81 to 107°]", "P": "8 Sr (4 at 3.06 and 4 at 3.33 Å)"}, "shortest_distances_of_other_pairs_Å": {"Sr–Sr": 3.56}, "lowest_mixture_of_other_formulas": [{"formula": "Sr5P4", "space_group": "Cmce", "share_of_atoms": 0.643, "formation_energy_eV_per_atom": -1.302, "structure_is_by_analogy": true}, {"formula": "Sr3P2", "space_group": "I-42d", "share_of_atoms": 0.357, "formation_energy_eV_per_atom": -1.271, "structure_is_from": "the Materials Project"}], "energy_above_that_mixture_meV_per_atom": 55}, "notes_on_the_results": {"notes": ["Through its 6 P, Sr shares faces with 5 Sr, edges with 6 Sr, and corners with 15 Sr (Sr–P–Sr 131 to 161°).", "The relaxed crystal is itself among the listed phases, one built by analogy with a form of Sr₄Bi₃.", "No lower state came from starting with parallel or opposed spins."], "on_the_method": {"known_error": "On compounds with a large volume per atom in our tests, it missed measured formation enthalpies by 0.06 eV per atom and volumes by 1.7% on average. Its competing phases and elements may have used any of our builds. Put on one zero, their energies agreed within 0.13 meV per atom in nine of ten, but about one magnetic run in fifty ended in another state."}}, "run_times": {"relaxation_and_ground_state": ["The learned potential PET-MAD, first guess at the structure, which DFT may not use (14 atoms): 9 s on 4 vCPUs (AMD EPYC).", "r²SCAN+rVV10 single point, 6 runs (14 atoms): from 12 s (5×5×5 k-mesh, light settings) to 29 s (5×5×5 k-mesh, spin-polarised, light settings) on 4 vCPUs, summing to 1.9 min.", "r²SCAN+rVV10 single point, 5 runs: from 9 s (14 atoms, 7×7×7 k-mesh) to 39 s (28 atoms, 64 k-points, spin-polarised, light settings) on 16 vCPUs (AMD EPYC), summing to 1.8 min.", "r²SCAN+rVV10 relaxation (14 atoms, 5×5×5 k-mesh, 5 steps): 8 s on 16 vCPUs (AMD EPYC).", "r²SCAN+rVV10 single point with band energies, 2 runs (14 atoms, 5×5×5 k-mesh, bands at 39 k-points): 11 to 40 s each on 16 vCPUs.", "Together these used 53 vCPU-minutes."]}}